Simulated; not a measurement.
{"material": "Au₂Ga on ZnO(000-1)", "family": "contacts to zinc oxide and gallium oxide", "design": {"semiconductor": "ZnO", "face": "(000-1)", "contact": "Au2Ga"}, "name": "Au₂Ga on ZnO(000-1)", "semiconductor": "ZnO", "semiconductor_face": "(000-1)", "contact": "Au2Ga", "contact_structure": "relaxed from COD 1510410", "contact_space_group": "Cmc2_1", "spin": "none, so any magnetic order is left out", "terminating_element": null, "segregated_element": null, "method": "Periodic cells of alternating semiconductor and contact, each with two interfaces and its own orientation of the contact, which takes the strain. The learned potential PET-MAD chose each cell's endings and arrangement. Our DFT code then relaxed all but the semiconductor's middle in r²SCAN (PAW, 480 eV). A barrier joins r²SCAN's Fermi level to the bulk's HSE06 band edges through the electrostatic potential in that middle, with spin–orbit coupling in the valence edge. It is the named face's, and the interface energy is the mean of that face's and the opposite one's. The interface energy is against the bulk semiconductor and the strained contact, whose strain energy is the learned potential's, at the chemical potentials given, which are in the middle of any range that is left free, and against the pure element for any added atoms. That with no reservoir has each cell at the potentials that favour it least, of those that the two crystals allow. A relaxation has settled once its forces are under 0.12 eV/Å and the next step promises under 0.03 eV, or once they are under 0.35 eV/Å and two steps have gained under 0.03 eV.", "check_against_measurements": {"summary": "This method failed its comparison with measurements on such contacts. Against published electron barriers of 28 contacts on ZnO and β-Ga₂O₃, it was 0.57 eV off (root mean square), and 0.28 eV too low on average. The difference between two contacts was 0.75 eV off, which is worse than the 0.25 eV of predicting none, as it makes barriers vary with the metal far more than measured ones do. Compounds and interface energies are unchecked. That comparison came before the search was made to favour stoichiometric faces, and a rerun of most of its cases was still worse than predicting none. The calculated gaps of ZnO and β-Ga₂O₃ are only 2.50 and 4.19 eV, against a measured 3.35 (as quoted in Allen's thesis, University of Canterbury, 2008) and 4.88 (as quoted by Mock et al., Physical Review B 96, 245205, 2017), so hole barriers are probably too low. So these values are this method's, and aren't known to be a real contact's.", "properties": {}}, "notes": ["with one cell, the barrier is that of the arrangement found, and another search could give a different one", "on this polar face the barrier is rough, as the potential's slope in the semiconductor's middle is followed in a straight line to the face", "every interface is clean and at 0 K; the search lets the outer 3 to 4 Å of each crystal mix, which for a reactive metal can take up most or all of the contact, as that may be only 11 Å thick", "the search is short and can miss the lowest arrangement, and the barriers have no image lowering or band bending", "the k-mesh is shifted to leave out the zone's centre, so states at a band's very edge aren't sampled; a negative barrier means that the Fermi level lies in the band, and its size is rough", "VASP supplied the band edges' small steps from the k-mesh to the true extrema, and the spin–orbit shift", "in choosing the cells, any more or less O than a stoichiometric face has was priced at whichever end of the semiconductor's range of chemical potentials favours it least", "the search could add or remove outer atoms, so the element that meets the contact needn't be the one that usually ends this face"], "caution": "Some of these results are doubtful; see the notes after them.", "electron_barrier_eV": -0.1, "hole_barrier_eV": 2.59, "hse06_band_gap_eV": 2.5, "interface_energy_J_per_m2": 0.57, "interface_energy_with_no_reservoir_J_per_m2": 0.72, "values_are": "means over the cells", "cells_without_a_result": 0, "barrier_standard_error_eV": 0.27, "barrier_standard_error_is": "from the 0.27 eV by which such a contact's cells usually scatter", "chemical_potentials_against_the_elements_eV": {"Zn": -1.64, "O": -1.64, "Au": -0.1, "Ga": -0.21}, "cells": [{"contact_face": "(001)", "contact_strains_percent": [-3.8, -5.7], "area_angstrom2": 54.5, "formula": "Au34Ga22O54Zn54", "electron_barrier_eV": -0.1, "hole_barrier_eV": 2.59, "interface_energy_J_per_m2": 0.57, "rough_electron_barrier_at_the_opposite_face_eV": 0.13, "k_mesh": [4, 4, 1], "largest_force_eV_per_angstrom": 0.068, "relaxation_settled": true, "thickest_mixed_layer_angstrom": 0.0, "contact_atoms": 56, "contact_atoms_over_3.6_angstrom_from_the_semiconductors": 41, "structure_from_the_learned_potential": {"lattice_angstrom": [[-3.239, 5.61, 0.0], [-6.478, -5.61, 0.0], [-2.301, -2.106, 41.947]], "species": ["Au", "Au", "Au", "Au", "Ga", "Ga", "Ga", "Ga", "Au", "Au", "Au", "Au", "Ga", "Zn", "Zn", "Zn", "Zn", "O", "O", "O", "O", "Zn", "O", "O", "Zn", "Zn", "Zn", "Zn", "O", "Zn", "Zn", "O", "O", "O", "O", "O", "Zn", "Zn", "Zn", "Zn", "Zn", "Zn", "Zn", "O", "O", "O", "O", "O", "O", "Zn", "Zn", "Zn", "Zn", "Zn", "Zn", "O", "O", "O", "O", "O", "O", "Zn", "Zn", "Zn", "Zn", "Zn", "Zn", "O", "O", "O", "O", "O", "O", "Zn", "Zn", "Zn", "Zn", "Zn", "Zn", "O", "O", "O", "O", "O", "O", "Zn", "Zn", "Zn", "Zn", "Zn", "Zn", "O", "O", "O", "O", "O", "O", "Zn", "Zn", "Zn", "Zn", "Zn", "Zn", "O", "O", "O", "O", "O", "O", "Zn", "Zn", "Zn", "Zn", "O", "Zn", "Zn", "O", "O", "O", "O", "O", "Ga", "Ga", "Ga", "Ga", "Ga", "Au", "Au", "Au", "Au", "Au", "Au", "Au", "Au", "Ga", "Ga", "Ga", "Ga", "Au", "Au", "Au", "Au", "Au", "Au", "Au", "Au", "Ga", "Ga", "Ga", "Ga", "Au", "Au", "Au", "Au", "Au", "Au", "Au", "Au", "Ga", "Ga", "Ga", "Ga", "Au", "Au"], "cartesian_positions_angstrom": [[-4.833, 0.557, -15.824], [-3.492, -2.153, -15.984], [-3.737, 3.152, -15.657], [-1.862, 0.243, -15.814], [-7.981, -1.697, -14.276], [-7.166, -4.077, -13.868], [-5.548, 2.372, -13.787], [-3.406, -0.531, -13.655], [-5.949, -0.178, -13.291], [-4.876, -2.766, -13.456], [-0.88, -0.934, -13.023], [-3.038, 2.026, -12.89], [-8.31, 0.435, -12.816], [-6.435, -0.014, -10.729], [-4.796, 2.858, -10.85], [-3.219, 0.09, -10.834], [-1.652, 2.774, -10.68], [-8.104, 0.947, -10.164], [-3.217, -1.818, -10.223], [-6.493, -1.898, -10.144], [-4.863, 0.985, -10.13], [-4.846, -2.758, -10.849], [-1.615, 0.929, -10.023], [-3.221, 3.722, -9.979], [-6.534, -5.662, -10.619], [-4.855, 0.955, -8.134], [-6.474, -1.876, -8.13], [-3.229, -1.853, -8.2], [-4.839, -2.791, -7.555], [-1.627, 0.932, -8.036], [-3.239, 3.731, -8.01], [-6.456, -5.594, -7.495], [-6.474, 0.0, -7.547], [-3.26, -0.008, -7.518], [-4.888, 2.813, -7.506], [-8.075, -2.801, -7.479], [-8.089, 0.948, -8.131], [-6.475, 0.002, -5.544], [-4.873, 2.806, -5.514], [-4.85, -2.799, -5.551], [-3.249, -0.005, -5.523], [-8.086, -2.802, -5.489], [0.01, 0.009, -5.499], [-8.084, 0.946, -4.92], [-3.246, -1.866, -4.91], [-6.463, -1.863, -4.918], [-4.862, 0.936, -4.916], [-3.242, 3.741, -4.915], [-1.624, 0.931, -4.913], [-8.097, 0.935, -2.929], [-3.239, -1.87, -2.929], [-6.478, -1.87, -2.929], [-4.858, 0.935, -2.929], [-3.239, 3.74, -2.929], [-1.619, 0.935, -2.929], [-6.478, 0.0, -2.296], [-4.858, 2.805, -2.296], [-4.858, -2.805, -2.296], [-3.239, 0.0, -2.296], [-8.097, -2.805, -2.296], [0.0, 0.0, -2.296], [-6.478, 0.0, -0.316], [-4.858, 2.805, -0.316], [-4.858, -2.805, -0.316], [-3.239, 0.0, -0.316], [-8.097, -2.805, -0.316], [0.0, 0.0, -0.316], [-8.097, 0.935, 0.316], [-3.239, -1.87, 0.316], [-6.478, -1.87, 0.316], [-4.858, 0.935, 0.316], [-3.239, 3.74, 0.316], [-1.619, 0.935, 0.316], [-8.097, 0.935, 2.296], [-3.239, -1.87, 2.296], [-6.478, -1.87, 2.296], [-4.858, 0.935, 2.296], [-3.239, 3.74, 2.296], [-1.619, 0.935, 2.296], [-6.478, 0.0, 2.929], [-4.858, 2.805, 2.929], [-4.858, -2.805, 2.929], [-3.239, 0.0, 2.929], [-8.097, -2.805, 2.929], [0.0, 0.0, 2.929], [-6.484, -0.008, 4.89], [-4.868, 2.8, 4.89], [-4.864, -2.814, 4.892], [-3.244, -0.0, 4.895], [-8.098, -2.813, 4.898], [-0.004, 0.0, 4.896], [-8.095, 0.931, 5.558], [-3.248, -1.874, 5.542], [-6.476, -1.872, 5.554], [-4.87, 0.932, 5.546], [-3.246, 3.734, 5.526], [-1.625, 0.928, 5.548], [-3.249, 3.734, 7.481], [-3.265, -1.872, 7.494], [-4.887, 0.925, 7.499], [-6.47, -1.877, 7.512], [-8.086, 0.918, 7.517], [-1.629, 0.919, 7.517], [-3.276, -0.009, 8.146], [-9.706, -0.014, 8.138], [-8.103, -2.798, 8.114], [-4.879, 2.802, 8.149], [-6.476, -0.018, 8.228], [-4.858, -2.822, 8.202], [-3.251, 0.044, 10.101], [-4.899, 2.83, 10.082], [-6.504, -5.6, 10.1], [-8.122, -2.861, 10.068], [-1.634, 0.919, 10.611], [-4.84, -2.83, 10.152], [-6.477, -0.069, 10.186], [-3.237, 3.719, 10.737], [-4.89, 0.97, 10.836], [-3.257, -1.831, 10.822], [-8.08, 0.896, 10.84], [-6.503, -1.951, 10.826], [-3.504, 3.738, 12.646], [-4.827, 1.176, 12.746], [-2.952, -1.499, 12.728], [-6.593, -2.415, 12.72], [-8.346, 0.996, 12.758], [-1.154, 0.514, 13.198], [-6.651, 2.1, 14.267], [-5.0, -0.925, 14.088], [-8.139, -1.097, 14.173], [-3.094, 1.944, 14.544], [-4.77, 4.026, 15.476], [-5.432, -2.747, 16.17], [-6.672, -0.003, 16.29], [-2.892, -3.09, 17.045], [-3.968, -0.019, 16.325], [-2.566, 4.516, 16.748], [-0.931, 1.199, 15.85], [-2.985, 2.092, 17.549], [-2.051, -0.611, 18.032], [-5.508, -4.595, 18.242], [-7.058, -2.02, 18.363], [-5.344, 0.702, 18.701], [-4.282, -2.036, 19.011], [-3.076, 4.237, 19.637], [-1.314, 1.332, 19.988], [-3.888, 1.941, 20.46], [-2.424, -1.04, 20.606], [-7.375, -0.049, 20.327], [-5.764, -2.91, 20.871], [-3.22, -3.479, 21.475], [-4.937, -0.358, 21.456], [-7.983, -2.111, 22.019], [-6.138, -5.148, 22.301], [-4.334, 3.662, 22.666], [-2.571, 0.791, 22.604], [-6.952, 0.059, 23.673], [-5.421, -2.555, 23.483], [-2.939, -3.043, 24.11], [-4.38, -0.143, 24.186], [-2.867, 4.722, 24.717], [-1.268, 2.17, 24.411], [-3.766, 2.35, 25.174], [-1.97, -0.066, 25.655]]}, "structure_relaxed_in_r2scan": {"lattice_angstrom": [[-3.239, 5.61, 0.0], [-6.478, -5.61, 0.0], [-2.382, -2.238, 41.724]], "species": ["Au", "Au", "Au", "Au", "Ga", "Ga", "Ga", "Ga", "Au", "Au", "Au", "Au", "Ga", "Zn", "Zn", "Zn", "Zn", "O", "O", "O", "O", "Zn", "O", "O", "Zn", "Zn", "Zn", "Zn", "O", "Zn", "Zn", "O", "O", "O", "O", "O", "Zn", "Zn", "Zn", "Zn", "Zn", "Zn", "Zn", "O", "O", "O", "O", "O", "O", "Zn", "Zn", "Zn", "Zn", "Zn", "Zn", "O", "O", "O", "O", "O", "O", "Zn", "Zn", "Zn", "Zn", "Zn", "Zn", "O", "O", "O", "O", "O", "O", "Zn", "Zn", "Zn", "Zn", "Zn", "Zn", "O", "O", "O", "O", "O", "O", "Zn", "Zn", "Zn", "Zn", "Zn", "Zn", "O", "O", "O", "O", "O", "O", "Zn", "Zn", "Zn", "Zn", "Zn", "Zn", "O", "O", "O", "O", "O", "O", "Zn", "Zn", "Zn", "Zn", "O", "Zn", "Zn", "O", "O", "O", "O", "O", "Ga", "Ga", "Ga", "Ga", "Ga", "Au", "Au", "Au", "Au", "Au", "Au", "Au", "Au", "Ga", "Ga", "Ga", "Ga", "Au", "Au", "Au", "Au", "Au", "Au", "Au", "Au", "Ga", "Ga", "Ga", "Ga", "Au", "Au", "Au", "Au", "Au", "Au", "Au", "Au", "Ga", "Ga", "Ga", "Ga", "Au", "Au"], "cartesian_positions_angstrom": [[-4.805, 0.688, -15.706], [-3.448, -2.171, -15.891], [-3.721, 3.258, -15.61], [-1.96, 0.318, -15.667], [-8.063, -1.692, -14.06], [-7.058, -3.982, -13.947], [-5.467, 2.445, -13.648], [-3.419, -0.559, -13.588], [-5.99, -0.129, -13.284], [-4.827, -2.737, -13.433], [-0.849, -0.902, -13.053], [-2.984, 1.931, -12.891], [-8.348, 0.493, -12.807], [-6.442, -0.033, -10.735], [-4.787, 2.832, -10.929], [-3.218, 0.072, -10.906], [-1.67, 2.736, -10.737], [-8.111, 0.921, -10.162], [-3.215, -1.84, -10.237], [-6.512, -1.926, -10.163], [-4.866, 0.96, -10.142], [-4.851, -2.781, -10.844], [-1.614, 0.896, -10.028], [-3.229, 3.691, -9.999], [-6.542, -5.695, -10.665], [-4.853, 0.946, -8.174], [-6.484, -1.894, -8.164], [-3.224, -1.861, -8.246], [-4.841, -2.802, -7.559], [-1.63, 0.917, -8.072], [-3.245, 3.715, -8.05], [-6.461, -5.611, -7.485], [-6.478, -0.016, -7.547], [-3.263, -0.021, -7.511], [-4.894, 2.8, -7.499], [-8.08, -2.817, -7.472], [-8.098, 0.93, -8.155], [-6.476, -0.005, -5.562], [-4.876, 2.799, -5.529], [-4.851, -2.804, -5.573], [-3.252, -0.012, -5.539], [-8.089, -2.808, -5.503], [0.007, 0.001, -5.512], [-8.086, 0.941, -4.911], [-3.249, -1.874, -4.899], [-6.464, -1.869, -4.908], [-4.866, 0.929, -4.905], [-3.245, 3.733, -4.903], [-1.627, 0.923, -4.902], [-8.097, 0.935, -2.929], [-3.239, -1.87, -2.929], [-6.478, -1.87, -2.929], [-4.858, 0.935, -2.929], [-3.239, 3.74, -2.929], [-1.619, 0.935, -2.929], [-6.478, 0.0, -2.296], [-4.858, 2.805, -2.296], [-4.858, -2.805, -2.296], [-3.239, 0.0, -2.296], [-8.097, -2.805, -2.296], [0.0, 0.0, -2.296], [-6.478, 0.0, -0.316], [-4.858, 2.805, -0.316], [-4.858, -2.805, -0.316], [-3.239, 0.0, -0.316], [-8.097, -2.805, -0.316], [0.0, 0.0, -0.316], [-8.097, 0.935, 0.316], [-3.239, -1.87, 0.316], [-6.478, -1.87, 0.316], [-4.858, 0.935, 0.316], [-3.239, 3.74, 0.316], [-1.619, 0.935, 0.316], [-8.097, 0.935, 2.296], [-3.239, -1.87, 2.296], [-6.478, -1.87, 2.296], [-4.858, 0.935, 2.296], [-3.239, 3.74, 2.296], [-1.619, 0.935, 2.296], [-6.478, 0.0, 2.929], [-4.858, 2.805, 2.929], [-4.858, -2.805, 2.929], [-3.239, 0.0, 2.929], [-8.097, -2.805, 2.929], [0.0, 0.0, 2.929], [-6.484, -0.01, 4.9], [-4.864, 2.803, 4.902], [-4.862, -2.815, 4.902], [-3.238, 0.003, 4.91], [-8.094, -2.816, 4.913], [-0.004, 0.002, 4.91], [-8.094, 0.93, 5.548], [-3.247, -1.874, 5.528], [-6.472, -1.874, 5.544], [-4.869, 0.932, 5.528], [-3.242, 3.735, 5.516], [-1.621, 0.928, 5.553], [-3.23, 3.738, 7.489], [-3.262, -1.869, 7.497], [-4.883, 0.927, 7.498], [-6.462, -1.877, 7.52], [-8.087, 0.915, 7.525], [-1.618, 0.919, 7.551], [-3.276, -0.009, 8.117], [-9.697, -0.019, 8.138], [-8.092, -2.795, 8.104], [-4.869, 2.807, 8.113], [-6.473, -0.016, 8.201], [-4.851, -2.827, 8.187], [-3.249, 0.054, 10.099], [-4.878, 2.837, 10.053], [-6.5, -5.606, 10.134], [-8.082, -2.857, 10.087], [-1.628, 0.919, 10.553], [-4.831, -2.836, 10.155], [-6.486, -0.061, 10.179], [-3.214, 3.708, 10.716], [-4.897, 0.976, 10.778], [-3.24, -1.83, 10.768], [-8.082, 0.894, 10.838], [-6.471, -1.926, 10.802], [-3.489, 3.591, 12.634], [-4.9, 1.196, 12.707], [-2.849, -1.575, 12.687], [-6.472, -2.316, 12.748], [-8.338, 1.065, 12.784], [-1.022, 0.281, 13.46], [-6.65, 2.11, 14.32], [-4.8, -0.877, 14.083], [-8.163, -1.15, 14.178], [-3.03, 1.753, 14.421], [-4.539, 3.731, 15.61], [-5.522, -2.719, 16.131], [-6.598, -0.044, 16.215], [-3.048, -3.081, 16.965], [-4.002, 0.178, 16.357], [-2.399, 4.483, 16.748], [-1.029, 1.199, 16.033], [-3.022, 2.166, 17.764], [-2.097, -0.562, 17.908], [-5.616, -4.568, 18.203], [-7.017, -1.937, 18.483], [-5.451, 0.773, 18.704], [-4.255, -2.045, 18.968], [-3.142, 4.331, 19.656], [-1.377, 1.366, 20.002], [-3.953, 2.002, 20.442], [-2.458, -1.007, 20.516], [-7.397, 0.002, 20.355], [-5.805, -2.814, 20.833], [-3.233, -3.399, 21.456], [-4.908, -0.349, 21.414], [-8.03, -2.097, 22.048], [-6.139, -5.091, 22.162], [-4.365, 3.725, 22.617], [-2.621, 0.878, 22.574], [-6.95, 0.117, 23.526], [-5.532, -2.561, 23.457], [-2.995, -2.909, 24.047], [-4.431, -0.106, 24.14], [-2.762, 4.628, 24.539], [-1.359, 2.069, 24.503], [-3.829, 2.374, 25.177], [-1.982, -0.391, 25.294]]}}], "notes_on_the_results": {"notes": ["at electron barriers under 0.37 eV the Fermi level is inside r²SCAN's own conduction band, whose electrons may hold the barrier up", "the search could add or remove atoms at the chemical potentials given, as if from a reservoir, and the interface energy includes what that gained; had the two crystals been their only source, with pure elements left over, the same cells would give 0.72 J/m², or less if those elements reacted in turn", "the learned potential has this contact's own cell up to 4% from r²SCAN's, so its choice of cells, and the strain energy that the interface energy rests on, are less sure"]}, "run_times": ["structure search with the learned potential PET-MAD (164 atoms): 790 s on 16 vCPUs (AMD EPYC).", "r²SCAN relaxation in our DFT code (164 atoms): 234 s on 16 vCPUs (AMD EPYC).", "r²SCAN single point in our DFT code (164 atoms): 1,719 s on 16 vCPUs (Intel Xeon)."]}